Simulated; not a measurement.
{"formula": "YMg2Ga9", "space_group": "P4/mmm", "property": "Bader charges", "method": {"name": "r²SCAN, with Bader's analysis of the density", "program": "our DFT code", "known_error": "In our tests on over 100 crystals, our DFT code's and VASP's mean charges of an element differed by 0.01 e in the median, and by about 0.3 e at most, in perchlorates, where our DFT code's match a calculation with all the electrons."}, "notes": ["A Bader charge is not an oxidation state: in a salt it's usually smaller, and in an alloy it also counts how the atoms share the space.", "Our own script averages the atoms' charges, and gives any maximum of the density on a bond between two like atoms of a non-metal or metalloid to those atoms.", "Electrons between the atoms, as in an electride, count as an atom's unless the density has a maximum there."], "structure": {"cell": {"a": 4.171, "c": 12.556}, "sites": [["Y", "1a", 0, 0, 0], ["Mg", "2g", 0, 0, 0.336], ["Ga", "1c", 0.5, 0.5, 0], ["Ga", "2e", 0, 0.5, 0.5], ["Ga", "2h", 0.5, 0.5, 0.3336], ["Ga", "4i", 0, 0.5, 0.1766]], "relaxed_in": "r²SCAN", "starting_structure": "a calculated one from the Alexandria database"}, "values": {"mean_charges_e": {"Y": 1.5, "Mg": 1.59, "Ga": -0.52}, "mean_basin_volumes_Å3": {"Y": 15.2, "Mg": 6.1, "Ga": 21.2}}, "ground_state": {"method": "r²SCAN", "program": "our DFT code", "energy_above_hull_meV_per_atom": 87, "magnetic_order": "none"}, "run_times": {"this_property": ["Our DFT code, r²SCAN single point with Bader charges (12 atoms, 392 k-points): 31 s on 4 vCPUs (AMD EPYC)."]}}